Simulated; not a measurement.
{"formula": "Sc6Sb2AsSe3", "space_group": "C2/m", "property": "orbital make-up of the electronic states", "method": {"name": "r²SCAN, with Löwdin's projections of the states", "program": "our DFT code", "known_error": "In our tests on 61 crystals, our DFT code and VASP agreed within 0.05 eV on a centre and 1 point on a share nine times in ten, but another choice of orbitals often changes a share by 10 to 60% of itself, and typically moves a centre by 0.1 eV, or by 0.3 for an early metal's d and 0.7 for a metal's p."}, "notes": ["Our DFT code projects the states on free atoms' orbitals, made orthogonal by Löwdin's method, and our own script averages over energy, so counts and shares are approximate.", "A shell's centre is the mean energy of the middle 80% of its filled states, over all its element's atoms, and its marks are the means around their 10% and 90% points. Its count includes its share of the bonds, so a formally empty shell has one too.", "Energies are from the Fermi level, and states are counted down to −17 eV. A shell may have gaps between its marks, so its centre is a mean and needn't be a level. Weight in a distant band can pull a mark far out, and the centre too.", "Densities of states are of both spins, and are converged to about 5%, except beside narrow peaks and in dips. Those at the Fermi level are averaged over about 0.1 eV, so beside a steep edge they take in its tail.", "The rest of the states lies in shells that aren't named, such as most elements' outer s, or in no orbital, as between the atoms. Most metals' empty p shells aren't projected on, so their neighbours' counts and shares take in part of that weight.", "The d shell of Sc is wide enough to take in part of the neighbours' states, so its weight in the filled states and at the Fermi level can be too high.", "These states are calculated without spin–orbit coupling, which would split Sb 5p and Se 4p."], "values": {"filled_shells": {"Sc 3d": {"electrons_per_atom": 1.9, "centre_eV": -3.04, "lower_mark_eV": null, "upper_mark_eV": -0.3}, "Sb 5s": {"electrons_per_atom": 1.6, "centre_eV": -10.04, "lower_mark_eV": -10.6, "upper_mark_eV": -8.6}, "Sb 5p": {"electrons_per_atom": 4.0, "centre_eV": -3.05, "lower_mark_eV": -5.2, "upper_mark_eV": -1.8}, "As 4s": {"electrons_per_atom": 1.6, "centre_eV": -11.7, "lower_mark_eV": -11.9, "upper_mark_eV": -10.8}, "As 4p": {"electrons_per_atom": 4.1, "centre_eV": -3.54, "lower_mark_eV": -5.2, "upper_mark_eV": -2.5}, "Se 4p": {"electrons_per_atom": 4.8, "centre_eV": -4.97, "lower_mark_eV": -6.1, "upper_mark_eV": -3.5}}, "states_at_the_fermi_level_per_eV_per_atom": 0.42, "mean_states_per_eV_per_atom_in_ranges_from_the_fermi_level": {"−1.5 to 0 eV": 0.2, "−0.3 to 0 eV": 0.38, "0 to 0.3 eV": 0.48, "0 to 1.5 eV": 1.09}, "shares_at_the_fermi_level_percent": {"Sc 3d": 86, "Sb 5p": 4, "Se 4p": 3, "As 4p": 1, "the rest": 6}, "states_at_the_fermi_level_per_eV_per_atom_of_its_element": {"Sc 3d": 0.73, "Sb 5s": 0.004, "Sb 5p": 0.094, "As 4s": 0.003, "As 4p": 0.038, "Se 4p": 0.057}}, "structure": {"cell": {"a": 17.339, "b": 3.953, "c": 7.96, "beta": 103.2}, "sites": [["Sc", "4i", 0.1589, 0, 0.0715], ["Sc", "4i", 0.1606, 0, 0.5925], ["Sc", "4i", 0.4979, 0, 0.234], ["Sb", "4i", 0.3321, 0, 0.6642], ["As", "2a", 0, 0, 0], ["Se", "2c", 0, 0, 0.5], ["Se", "4i", 0.3322, 0, 0.1637]], "relaxed_in": "r²SCAN", "starting_structure": "a calculated one from the Alexandria database"}, "ground_state": {"method": "r²SCAN", "program": "our DFT code", "energy_above_hull_meV_per_atom": 37, "magnetic_order": "none"}, "notes_on_the_results": {"notes": ["Part of Sc 3d lies far down, among the s bands, which pull its lower mark down to −7.7 eV, so that isn't given as a value.", "Within 1.5 eV of the Fermi level the density of states, per eV and atom and averaged over about 0.1 eV, is highest (2.32) at the upper end of that range. Within 1.5 eV of the Fermi level it is lowest (0.096) at −1.15 eV."]}, "run_times": {"this_property": ["Our DFT code, r²SCAN single point with density of states (12 atoms, 405 k-points, 2,601-point k-mesh for the density of states): 2.5 min on 16 vCPUs (AMD EPYC)."]}}